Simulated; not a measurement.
{"formula": "RbSO4F", "space_group": "P-1", "property": "large polarons", "method": {"name": "r²SCAN, by Fröhlich's model and Feynman's solution of it, from the band masses, the Born charges and the vibrations at Γ", "program": "dft", "known_error": "In our tests on six simple semiconductors and halides, the electrons' coupling lay within 20% of the value that follows from measurements in five (listed by Devreese, arXiv:cond-mat/0004497) and was half of it in CuCl (whose measured phonon we took from memory), and holes, edges of d or f bands and compounds of Pb, Bi or Po weren't tested."}, "notes": ["Masses are in electron masses, at the polar phonons' energy from each band edge, and α is the Fröhlich coupling. The model leaves out short-range forces, which can trap a carrier whatever its α.", "Here k is in the reciprocal vectors of the cell that is given.", "The remaining notes are on the crystal's structure and ground state.", "The gap in r²SCAN is typically 20 to 30% too narrow, by our tests."], "caution": "Some of these results are doubtful; see the notes after them.", "structure": {"cell": {"a": 5.497, "b": 5.559, "c": 7.539, "alpha": 100.77, "beta": 105.89, "gamma": 93.71}, "sites": [["Rb", "2i", 0.1065, 0.3406, 0.2413], ["S", "2i", 0.3829, 0.225, 0.7887], ["O", "2i", 0.1652, 0.181, 0.8557], ["O", "2i", 0.3439, 0.3786, 0.6508], ["O", "2i", 0.369, 0.7305, 0.073], ["O", "2i", 0.4311, 0.9491, 0.68], ["F", "2i", 0.2046, 0.8539, 0.5213]], "relaxed_in": "r²SCAN", "starting_structure": "a calculated one from the Materials Project"}, "values": {"electron_frohlich_coupling": 17.6, "electron_polaron_binding_meV": null, "electron_polaron_mass_m_e": null, "hole_frohlich_coupling": null, "hole_polaron_binding_meV": null, "hole_polaron_mass_m_e": null, "mean_longitudinal_polar_phonon_meV": 24}, "ground_state": {"method": "r²SCAN", "program": "dft", "energy_above_hull_meV_per_atom": 287, "magnetic_order": "none"}, "notes_on_the_results": {"notes": ["ε∞ is 2.27 and ε₀ is 4.97, and 1/ε∞ − 1/ε₀, as a mean over directions, is 0.240. The longitudinal polar modes that screen most lie between 13 and 103 meV. One mean stands for them only roughly.", "Electrons, at the zone-boundary point k = (0, 0, 0.5): the conductivity mass is 6.6, and α uses ⟨√m⟩² = 7.7. Summed over the polar modes, α is 17.56, and with a mean phonon of 24 meV the length √(ħ/2mω) is 4.5 Å. The polaron is bound by 855 meV, and its mass is 23000. With the band's anisotropy, the coupling is taken to add to the polaron's mass as α = 21.10 would in a round band. By direction and band, the masses run from about 3.5 to 27 or more, so one mass stands for them only roughly. The polaron's binding and mass count as no value, since so strongly coupled a carrier may well trap itself and hop, which a large polaron's model doesn't describe.", "Holes, at a point near k = (0.06, −0.18, 0.39): the conductivity mass is 8.6, and α uses ⟨√m⟩² = 10. Summed over the polar modes, α is 20.18, and with a mean phonon of 24 meV the length √(ħ/2mω) is 3.9 Å. The polaron is bound by 1110 meV, and its mass is 60000. With the band's anisotropy, the coupling is taken to add to the polaron's mass as α = 24.83 would in a round band. By direction and band, the masses run from about 4.9 to 45 or more, so one mass stands for them only roughly. The polaron's binding and mass are unsure, since so strongly coupled a carrier may well trap itself and hop, which a large polaron's model doesn't describe. None of these numbers for the holes counts as a value, since in r²SCAN another valley at the zone-boundary point k = (0, 0.5, 0), or a flat stretch of the band, lies within 0.05 eV of their edge, and the model leaves that out."]}, "run_times": {"this_property": ["r²SCAN DFPT Γ-point phonons, permittivity and Born charges with their ground state (14 atoms, 48 k-points, further k-points of its own for the field's response): 35 s on 16 vCPUs (Intel Xeon).", "r²SCAN single point with band energies, 2 runs (14 atoms, 48 k-points): 10 s (bands at 189 k-points) and 15 s (bands at 393 k-points) on 16 vCPUs (Intel Xeon).", "r²SCAN single point with band energies, 3 runs (14 atoms, 48 k-points): from 16 s (bands at 1 k-point) to 21 s (bands at 7 k-points) on 4 vCPUs (Intel Xeon), summing to 55 s.", "Together these used 20 vCPU-minutes."]}}